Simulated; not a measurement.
{"formula": "AuSn2As3", "space_group": "Cc", "property": "orbital make-up of the electronic states", "method": {"name": "r²SCAN+rVV10, with Löwdin's projections of the states", "program": "our DFT code", "known_error": "In our tests on 61 crystals, our DFT code and VASP agreed within 0.05 eV on a centre and 1 point on a share nine times in ten, but another choice of orbitals often changes a share by 10 to 60% of itself, and typically moves a centre by 0.1 eV, or by 0.3 for an early metal's d and 0.7 for a metal's p."}, "notes": ["Our DFT code projects the states on free atoms' orbitals, made orthogonal by Löwdin's method, and our own script averages over energy, so counts and shares are approximate.", "A shell's centre is the mean energy of the middle 80% of its filled states, over all its element's atoms, and its marks are the means around their 10% and 90% points. Its count includes its share of the bonds, so a formally empty shell has one too.", "Energies are from the Fermi level, and states are counted down to −12 eV, or −17 for Sn 5s, Sn 5p, As 4s and As 4p. A shell may have gaps between its marks, so its centre is a mean and needn't be a level. Weight in a distant band can pull a mark far out, and the centre too.", "Densities of states are of both spins, and are converged to about 5%, except beside narrow peaks and in dips. Those at the Fermi level are averaged over about 0.1 eV, so beside a steep edge they take in its tail.", "The rest of the states lies in shells that aren't named, such as most elements' outer s, or in no orbital, as between the atoms. Most metals' empty p shells aren't projected on, so their neighbours' counts and shares take in part of that weight.", "These states are calculated without spin–orbit coupling, which would split Au 5d and Sn 5p."], "values": {"filled_shells": {"Au 5d": {"electrons_per_atom": 9.6, "centre_eV": -4.62, "lower_mark_eV": -5.7, "upper_mark_eV": -2.3}, "Sn 5s": {"electrons_per_atom": 1.4, "centre_eV": -8.33, "lower_mark_eV": -12.7, "upper_mark_eV": -4.3}, "Sn 5p": {"electrons_per_atom": 2.2, "centre_eV": null, "lower_mark_eV": null, "upper_mark_eV": -1.8}, "As 4s": {"electrons_per_atom": 1.7, "centre_eV": -11.57, "lower_mark_eV": -12.9, "upper_mark_eV": -4.9}, "As 4p": {"electrons_per_atom": 3.6, "centre_eV": -3.77, "lower_mark_eV": -7.2, "upper_mark_eV": -1.1}}, "states_at_the_fermi_level_per_eV_per_atom": 0.075, "mean_states_per_eV_per_atom_in_ranges_from_the_fermi_level": {"−1.5 to 0 eV": 0.33, "−0.3 to 0 eV": 0.11, "0 to 0.3 eV": 0.071, "0 to 1.5 eV": 0.39}, "shares_at_the_fermi_level_percent": {"As 4p": 54, "Sn 5p": 12, "Au 5d": 11, "Sn 5s": 10, "As 4s": 7, "the rest": 6}, "states_at_the_fermi_level_per_eV_per_atom_of_its_element": {"Au 5d": 0.05, "Sn 5s": 0.022, "Sn 5p": 0.026, "As 4s": 0.01, "As 4p": 0.081}}, "structure": {"cell": {"a": 7.327, "b": 12.757, "c": 7.386, "beta": 109.32}, "sites": [["Au", "4a", 0, 0.0886, 0], ["Sn", "4a", 0.0102, 0.248, 0.5214], ["Sn", "4a", 0.0296, 0.4201, 0.021], ["As", "4a", 0.3713, 0.0828, 0.1395], ["As", "4a", 0.3955, 0.2514, 0.6383], ["As", "4a", 0.4061, 0.4266, 0.1454]], "relaxed_in": "r²SCAN+rVV10", "starting_structure": "a calculated one from the Alexandria database"}, "ground_state": {"method": "r²SCAN+rVV10", "program": "our DFT code", "energy_above_hull_meV_per_atom": 58, "magnetic_order": "none"}, "notes_on_the_results": {"notes": ["Part of Sn 5p lies far down, among the s bands, which pull its lower mark down to −12.0 eV, and can pull its centre too, which comes out at −4.77 eV, so neither is given as a value.", "Within 1.5 eV of the Fermi level the density of states, per eV and atom and averaged over about 0.1 eV, is highest (0.86) at +1.30 eV. Within 1.5 eV of the Fermi level it is lowest (0.060) at +0.10 eV."]}, "run_times": {"this_property": ["Our DFT code, r²SCAN+rVV10 single point with density of states (12 atoms, 180 k-points, 1,210-point k-mesh for the density of states): 2.3 min on 16 vCPUs (AMD EPYC)."]}}